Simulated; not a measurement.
{"formula": "C19H17ClO", "space_group": "P2_1", "property": "refractive index and optical absorption", "method": {"name": "r²SCAN+rVV10 by independent particles, moved to HSE06's gap, without excitons, local fields, phonons or spin–orbit coupling", "program": "dft", "known_error": "In our tests on three crystals of molecules or rare-gas atoms the refractive index was 6 to 9% too high, partly because their relaxed cells are denser than the measured ones."}, "notes": ["Local fields, which are strong in a molecule or a molecular ion, would lower the index most along its bonds, and can halve the birefringence, though they hardly changed a carbonate's.", "The onsets rest on HSE06's gap, which is too narrow in such crystals, and leave out excitons, which lower a real edge and so take back much of that error, or reverse it. In our two tests, that gap lay 0.3 and 0.4 eV above the measured edge of absorption.", "The remaining notes are on the crystal's structure and ground state.", "In a crystal of molecules, the gap in r²SCAN+rVV10 was typically 35 to 45% narrower than by G₀W₀ in our tests."], "values": {"refractive_index_at_long_wavelengths": 1.82, "electronic_permittivity": 3.3, "refractive_index_at_589_nm": 1.88, "refractive_index_at_589_nm_by_polarisation": {"along b": 1.83, "at 10° from a": 1.85, "nearly perpendicular to the ab plane": 1.96}, "birefringence_at_long_wavelengths": 0.104, "birefringence_at_589_nm": 0.129, "abbe_number": 17, "onset_of_direct_absorption_at_1_per_μm_eV": 4.12, "onset_above_band_gap_eV": 0.0, "onset_of_direct_absorption_at_10_per_μm_eV": 4.16, "direct_absorption_at_589_nm_per_μm": 0, "efficiency_of_an_ideal_solar_cell_0.5_μm_thick_by_direct_absorption_percent": 0.0}, "structure": {"cell": {"a": 5.714, "b": 7.878, "c": 16.52, "beta": 96.95}, "sites": [["C", "2a", 0.0171, 0, 0.1653], ["C", "2a", 0.0751, 0.7116, 0.3542], ["C", "2a", 0.0587, 0.2098, 0.4887], ["C", "2a", 0.1002, 0.297, 0.9397], ["C", "2a", 0.1177, 0.7177, 0.0738], ["C", "2a", 0.1528, 0.4376, 0.8941], ["C", "2a", 0.1421, 0.2046, 0.413], ["C", "2a", 0.182, 0.3028, 0.5519], ["C", "2a", 0.183, 0.9184, 0.8269], ["C", "2a", 0.2397, 0.9241, 0.1796], ["C", "2a", 0.286, 0.7816, 0.1336], ["C", "2a", 0.3449, 0.2929, 0.3983], ["C", "2a", 0.3803, 0.3963, 0.5374], ["C", "2a", 0.3908, 0.9149, 0.7985], ["C", "2a", 0.4242, 0.9881, 0.2411], ["C", "2a", 0.4248, 0.1346, 0.2787], ["C", "2a", 0.4418, 0.2779, 0.3195], ["C", "2a", 0.427, 0.9287, 0.7108], ["C", "2a", 0.4593, 0.3921, 0.4615], ["H", "2a", -0.0238, 0.1093, 0.2009], ["H", "2a", 0.0538, 0.5785, 0.3705], ["H", "2a", 0.1003, 0.6415, 0.5026], ["H", "2a", 0.0192, 0.9313, 0.7865], ["H", "2a", 0.0466, 0.1301, 0.3645], ["H", "2a", 0.0813, 0.7229, 0.2888], ["H", "2a", 0.155, 0.608, 0.038], ["H", "2a", 0.1695, 0.9074, 0.8917], ["H", "2a", 0.2385, 0.7599, 0.3875], ["H", "2a", 0.3249, 0.4967, 0.9049], ["H", "2a", 0.2568, 0.9413, 0.6729], ["H", "2a", 0.3844, 0.9643, 0.5475], ["H", "2a", 0.4573, 0.7207, 0.1443], ["H", "2a", 0.4236, 0.4053, 0.7438], ["H", "2a", 0.4703, 0.4717, 0.5865], ["H", "2a", 0.473, 0.5444, 0.2993], ["H", "2a", 0.4497, 0.3996, 0.1589], ["O", "2a", 0.122, 0.3105, 0.6289], ["Cl", "2a", 0.3122, 0.2185, 0.0147]], "relaxed_in": "r²SCAN+rVV10", "starting_structure": "a measured one from the Crystallography Open Database"}, "ground_state": {"method": "r²SCAN+rVV10", "program": "dft", "energy_above_hull_meV_per_atom": 232, "magnetic_order": "none"}, "notes_on_the_results": {"notes": ["Every transition is moved up by 0.76 eV, which makes the least direct gap 4.12 eV, as in HSE06. That is also its band gap.", "The transition across r²SCAN+rVV10's least direct gap, at Γ, is weak: its Kane energy 2|p|²/m is 0.40 eV, as a mean over polarisations. The first transition at that point whose mean Kane energy is 1 eV or more lies 0.32 eV higher. But absorption is strong just above that gap, so the transition across the least direct gap doesn't describe the edge.", "The polarisations' onsets lie close together: their spread, from where one reaches 1 per μm to where all do, is 0.02 eV.", "Up to 11 eV, the mean ε₂, smoothed by 0.1 eV, has peaks of 6.8 at 4.5 eV, 3.4 at 5.9 eV, 2.1 at 6.7 eV and 1.6 at 7.7 eV.", "The remaining notes are on the crystal's structure and ground state.", "Its volume ends 8% smaller than in the measured structure from which it began. The calculation leaves out thermal and zero-point expansion."]}, "run_times": {"this_property": ["HSE06 single point with band energies (76 atoms, 8 k-points, bands at 5 k-points): 52 s on 32 vCPUs (Intel Xeon).", "r²SCAN+rVV10 single point with independent-particle optics (76 atoms, 30 k-points, 287 bands, k·p interpolation between the k-points): 59 s on 16 vCPUs (AMD EPYC).", "r²SCAN+rVV10 single point with independent-particle optics (76 atoms, 30 k-points, 1 k-point for the optics, 106 empty bands): 61 s on 16 vCPUs (Intel Xeon).", "Together these used 60 vCPU-minutes."]}}